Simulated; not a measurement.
{"formula": "Cu2Ga2Se3S", "space_group": "C2", "property": "point defect", "of": {"defect": "Pm on Cu's site"}, "method": {"name": "r²SCAN supercell at one k-point, searched from several starting structures in PBEsol, corrected for its size, and set against HSE06's band edges, with the 4f electrons of Pm held in the core, as many as Pm³⁺ has", "program": "VASP 6.6.1, with our DFT code for the band edges and the permittivity, and pydefect 0.10.1 for the correction", "known_error": "This sort of defect wasn't checked systematically, but donors' levels deeper than 0.1 eV were 0.4 eV from measured ones on average, and anion vacancies' 0.6 eV; any level at which the 4f shell of Pm gains or loses an electron is missing, and so is any charge that needs one; formation energies were 0.5 eV off for Schottky and Frenkel pairs, nearly all in halides, and a like calculation of neutral oxygen vacancies was 0.8 eV off."}, "notes": ["Charges from +2 to 0 were calculated, in a supercell of 48 atoms whose images lie 10.3 Å apart. There, at one mean-value k-point, away from Γ, VASP relaxed nine defect structures with PBEsol, and then, with r²SCAN, the best at each charge that the defect held. A relaxation stops, often at its first step in the second functional, once it is predicted to gain under 4 meV more in the first or 8 meV in the second, and that gain is counted. One that runs out of steps may have up to 50 meV left. The size correction (after Kumagai and Oba) uses a static permittivity of 11.0 to 11.8 by axis.", "Only the nearest neighbours are listed, so longer bonds may be left out.", "The remaining notes are on the crystal's structure and ground state.", "r²SCAN puts Cu's and Ag's filled d levels too high, so such a compound's gap is typically 0.6 to 1.1 eV too narrow, and can close."], "caution": "Some of these results are doubtful; see the notes after them.", "values": {"host_band_gap_eV": 1.54, "stable_charges": [2, 0], "further_charges_may_be_stable": true, "transition_levels": [{"charges": "+2/0", "above_valence_band_eV": 1.27, "below_conduction_band_eV": 0.27}], "formation_energy_with_fermi_level_at_valence_band_top_eV": {"+2": 1.22, "+1": 2.56, "0": 3.76}, "formation_energy_with_fermi_level_in_mid_gap_eV": 2.76, "growth_for_these_energies": {"favours_the_defect": "most", "chemical_potentials_from_elements_at_0_K_eV": {"Pm": -4.21, "Cu": 0.0}, "in_equilibrium_with": ["elemental Cu", "solid CuGaSe₂ from the Materials Project", "solid GaSe from the Materials Project", "solid Pm₂S₃ (structure by analogy)"]}, "capture_of_a_carrier": {"charge_before": 0, "captures": "hole", "zero_phonon_line_eV": 1.2, "relaxation_energy_eV": 0.47, "mean_phonon_energy_meV": 20, "huang_rhys_factor": 23.0, "classical_barrier_to_nonradiative_capture_eV": 0.29, "emission_peak_if_radiative_eV": 0.73, "emission_width_at_300_K_eV": 0.37}}, "structure": {"cell": {"a": 12.236, "b": 5.542, "c": 5.526, "beta": 116.53}, "sites": [["Cu", "4c", 0.1177, 0, 0.8518], ["Ga", "4c", 0.1232, 0.4804, 0.3787], ["Se", "2a", 0, 0.7396, 0], ["Se", "4c", 0.2502, 0.735, 0.7568], ["S", "2b", 0, 0.2409, 0.5]], "relaxed_in": "r²SCAN", "starting_structure": "a calculated one from the Open Quantum Materials Database"}, "ground_state": {"method": "r²SCAN", "program": "our DFT code", "energy_above_hull_meV_per_atom": 4, "magnetic_order": "none"}, "notes_on_the_results": {"notes": ["Aligned by the mean electrostatic potential, HSE06's valence-band top lies 0.61 eV below r²SCAN's, and its conduction-band bottom 0.20 eV above r²SCAN's, whose gap is 0.73 eV with the supercell's settings. Unless it is said below, a deep level stays put while those edges move, so its depth changes by that edge's shift.", "The level (+2/0) takes more than one electron at once, but there the charge +1 lies 0.07 eV higher, so near that a negative U isn't shown.", "At a charge of +2, it has 1 S at 2.63 Å and 3 Se at 2.73 to 2.77 Å, where Cu had 1 S at 2.27 Å and 3 Se at 2.42 Å. At a charge of 0, it has 1 S at 2.69 Å, 3 Se at 2.75 to 3.01 Å and 1 Ga at 2.89 Å, where Cu had 1 S at 2.27 Å and 3 Se at 2.42 Å, and lies 0.6 Å off the site.", "These energies put the crystal 4 meV per atom above its competing phases of other formulas, which is within the functional's error, so it is taken as level with them, which narrows the chemical potentials' range or fixes them.", "At a charge of 0 the defect can capture a hole from the valence-band top, which frees 1.20 eV. The atoms then move, by 5.7 amu^½ Å in mass-weighted distance, and give 0.47 eV to phonons, so the emission peaks at 0.73 eV. Of that relaxation, 0.03 eV is the correction for the cell's size, mostly for the ions' polarisation beyond it. The motion and its forces are only those within the cell. By the forces that set off that motion, the phonons' mean energy is 20 meV, and so the Huang–Rhys factor is 23. That makes the band 0.23 eV wide at half its height in the cold, and 0.37 eV at 300 K. The two states' parabolas cross 0.29 eV up, which is the classical barrier to capture without light. Any error in HSE06's gap passes into these energies. This capture is at the level (+1/0), 1.20 eV above the valence-band top and 0.34 eV below the conduction-band bottom. That isn't among the levels above, since the state at a charge of +1 misses being stable by 0.07 eV where it comes nearest. In that state, with one unpaired electron and 68% of the atoms' spin on one Pm, one Ga and two Se, it has 1 S at 2.66 Å, 3 Se at 2.74 to 3.04 Å and 1 Ga at 3.09 Å, where Cu had 1 S at 2.27 Å and 3 Se at 2.42 Å, and lies 0.8 Å off the site. Stiff modes rule the phonons' mean energy, so the Huang–Rhys factor is a lower bound. This isn't the light of a transition within Pm's own d or f shells, which wasn't calculated. In our tests in GaN, this method's emission peaks were 0.15 to 0.9 eV too low.", "The 4f electrons of Pm are held in the core, so any band edge, level or trapping that they would bring is left out. No run was made at a negative charge, since the search stops where PBEsol shows no level of the defect's own for more electrons, so such a state isn't ruled out.", "These further numbers aren't settled. At a charge of +1 the search for a trapped electron found one that is bound by 0.07 eV, but only 20% of it lies on its leading atom. The distortion that traps the electron costs 0.74 eV, so that its light would peak at 0.72 eV."]}, "run_times": {"this_property": ["Our DFT code, r²SCAN single point (8 atoms, 60 k-points): 14 s on 4 vCPUs (AMD EPYC).", "Our DFT code, HSE06 single point (8 atoms, 5×5×5 k-mesh): 1.7 min on 16 vCPUs (AMD EPYC).", "Our DFT code, r²SCAN single point with band energies (8 atoms, 135 k-points, bands at 4 k-points): 16 s on 4 vCPUs (AMD EPYC).", "Our DFT code, r²SCAN DFPT Γ-point phonons, permittivity and Born charges with their ground state (8 atoms, 245 k-points, further k-points of its own for the field's response): 2.4 min on 16 vCPUs (AMD EPYC).", "pydefect, finite-size charge corrections, 12 runs: 1 to 5 s each on 4 vCPUs (AMD EPYC), summing to 32 s.", "Its runs, timed or not, include those on the perfect crystal, and any on an element, but not those behind its hull of competing phases."]}}